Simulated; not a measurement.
{"formula": "Sr3Ag4Zn4", "space_group": "Immm", "property": "Bader charges", "method": {"name": "r²SCAN, with Bader's analysis of the density", "program": "our DFT code", "known_error": "In our tests on over 100 crystals, our DFT code's and VASP's mean charges of an element differed by 0.01 e in the median, and by about 0.3 e at most, in perchlorates, where our DFT code's match a calculation with all the electrons."}, "notes": ["Sites are numbered by element in the order of the structure's list, and are given only where an element's atoms differ by 0.05 e or more.", "A Bader charge is not an oxidation state: in a salt it's usually smaller, and in an alloy it also counts how the atoms share the space.", "Our own script averages the atoms' charges, and gives any maximum of the density on a bond between two like atoms of a non-metal or metalloid to those atoms.", "Electrons between the atoms, as in an electride, count as an atom's unless the density has a maximum there."], "structure": {"cell": {"a": 4.36, "b": 4.513, "c": 26.883}, "sites": [["Sr", "2a", 0, 0, 0], ["Sr", "4j", 0.5, 0, 0.3519], ["Ag", "4i", 0, 0, 0.2509], ["Ag", "4j", 0.5, 0, 0.0987], ["Zn", "4i", 0, 0, 0.4522], ["Zn", "4j", 0.5, 0, 0.1966]], "relaxed_in": "r²SCAN", "starting_structure": "a calculated one from the Alexandria database"}, "values": {"mean_charges_e": {"Sr": 1.39, "Ag": -0.72, "Zn": -0.32}, "charges_of_unlike_sites_e": {"Ag1": -0.52, "Ag2": -0.92, "Zn1": -0.52, "Zn2": -0.13}, "mean_basin_volumes_Å3": {"Sr": 20.6, "Ag": 27.6, "Zn": 23.0}}, "ground_state": {"method": "r²SCAN", "program": "our DFT code", "energy_above_hull_meV_per_atom": 34, "magnetic_order": "none"}, "run_times": {"this_property": ["Our DFT code, r²SCAN single point with Bader charges (11 atoms, 432 k-points): 21 s on 16 vCPUs (AMD EPYC)."]}}